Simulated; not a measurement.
{"formula": "YSc2Ga9", "space_group": "P4/mmm", "property": "Bader charges", "method": {"name": "r²SCAN, with Bader's analysis of the density", "program": "our DFT code", "known_error": "In our tests on over 100 crystals, our DFT code's and VASP's mean charges of an element differed by 0.01 e in the median, and by about 0.3 e at most, in perchlorates, where our DFT code's match a calculation with all the electrons."}, "notes": ["Sites are numbered by element in the order of the structure's list, and are given only where an element's atoms differ by 0.05 e or more.", "A Bader charge is not an oxidation state: in a salt it's usually smaller, and in an alloy it also counts how the atoms share the space.", "Our own script averages the atoms' charges, and gives any maximum of the density on a bond between two like atoms of a non-metal or metalloid to those atoms.", "Electrons between the atoms, as in an electride, count as an atom's unless the density has a maximum there."], "values": {"mean_charges_e": {"Y": 1.45, "Sc": 1.41, "Ga": -0.47}, "charges_of_unlike_sites_e": {"Ga1": -0.51, "Ga2": -0.49, "Ga3": -0.45, "Ga4": -0.47}, "mean_basin_volumes_Å3": {"Y": 14.9, "Sc": 11.3, "Ga": 19.4}}, "structure": {"cell": {"a": 4.135, "c": 12.381}, "sites": [["Y", "1a", 0, 0, 0], ["Sc", "2g", 0, 0, 0.3383], ["Ga", "1c", 0.5, 0.5, 0], ["Ga", "2e", 0, 0.5, 0.5], ["Ga", "2h", 0.5, 0.5, 0.3356], ["Ga", "4i", 0, 0.5, 0.1753]], "relaxed_in": "r²SCAN", "starting_structure": "a calculated one from the Alexandria database"}, "ground_state": {"method": "r²SCAN", "program": "our DFT code", "energy_above_hull_meV_per_atom": 21, "magnetic_order": "none"}, "run_times": {"this_property": ["Our DFT code, r²SCAN single point with Bader charges (12 atoms, 432 k-points): 32 s on 4 vCPUs (AMD EPYC)."]}}